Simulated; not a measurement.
{"material": "AgTaO₃/PbTiO₃ on SrTiO₃(001)", "family": "junctions of perovskite oxides", "design": {"substrate": "SrTiO3", "face": "001", "first": "AgTaO3", "second": "PbTiO3"}, "junction": "AgTaO₃/PbTiO₃ on SrTiO₃(001)", "structure": "perovskite", "substrate": "SrTiO₃", "face": "(001)", "method": {"program": "dft", "version": "0.2.0 for most permittivities and relaxations of superlattices", "settings": "PAW at 520 eV. Each layer is relaxed in r²SCAN as a strained bulk crystal. Its band edges are those of a dielectric-dependent hybrid, which is PBE0 with its share of exact exchange set once to the inverse of the layer's electronic permittivity in r²SCAN. r²SCAN adds the shifts from a finer k-mesh and from spin–orbit coupling. The potentials at the atoms of an r²SCAN superlattice line up the two layers, whose middles are held while the interfaces relax, and the barriers are the mean of its two interfaces'."}, "check_against_measurements": {"summary": "The barrier for holes was compared with five measured junctions (Schafranek et al., 2011; Treske et al., 2015; Baniecki et al., 2017; Kim et al., 2019; Hoffmann et al., 2026), which are too few for a verdict. Two of the five are photoemission values that their authors think 0.3 and 0.4 eV too small, and two more junctions were left out since laboratories disagree. Its mean error was 0.58 eV in a value, more than the measured values' mean size of 0.34 eV, and 0.43 eV in a change between two junctions, which beats predicting no change (0.73 eV) only through one of the five. Two barriers calculated as 1.1 eV were measured as 0.16 and 0.30 eV, and one calculated as −0.54 eV as 0.15 eV. HSE06, which hadn't been chosen beforehand, did better on the same five, with 0.37 eV in a value and 0.16 eV in a change. The barrier for electrons did worse than predicting no change, with a mean error of 1.2 eV on six junctions, whose values were derived from valence offsets and gaps, or from tunnelling fits that their authors call underestimates (Kim et al., 2017 and 2019; Cho et al., 2021). Alloys and the gaps are unchecked.", "properties": {"barrier for holes": {"bar": "missed, with too few cases, an error in a change of 0.43 eV, against a bar of 0.35 and 0.73 for predicting no change, and an error in a value of 0.58 eV, against a bar of 0.17", "least_change_taken_as_resolved": "0.75 eV"}}, "failed": {"barrier for electrons": "an error in a change of 0.83 eV, against a bar of 0.13 and 0.27 for predicting no change"}}, "warnings": "An alloy is one small ordered cell, the interfaces are undoped, and the atoms don't vibrate. Whether a layer could be grown, or would relax its strain, separate or take another structure, is untested. Each bulk layer keeps a centre of inversion, so a ferroelectric is calculated unpolarised. The superlattice's free planes can polarise. In five junctions with a titanate, barring their moves in the plane changed the r²SCAN line-up by up to 0.05 eV. Relaxed in the DFT code's r²SCAN, eleven alloys' lattice constants lay from 0.1% below to 0.8% above the interpolated ones, so an alloy's strains can be out by that much. Two B cations in equal amounts are in rock-salt order, whose gap may be far from a random alloy's. The layers share an AO plane at one interface and a BO₂ plane at the other, and the barriers are the mean of the two. Those planes leave no charge even where the cations' valences differ, so any electron gas is left out.", "definitions": "The barrier for electrons is the second layer's conduction edge less the first's, and that for holes is the first's valence edge less the second's. Of the four methods, the last is the result, and the only one that the check against measurements speaks of. The substrate only sets the lattice in the plane. Strain is positive under tension, against a lattice that in an alloy is interpolated linearly between calculated ones.", "barriers_from_the_first_layer_into_the_second_eV": {"r²SCAN": {"electrons": -0.246, "holes": -0.249}, "HSE06": {"electrons": -0.112, "holes": -0.676}, "dielectric-dependent hybrid": {"electrons": -0.287, "holes": -0.681}, "that hybrid with spin–orbit coupling": {"electrons": -0.308, "holes": -0.567}}, "calculated_alignment": "straddling (type I)", "layers": [{"material": "AgTaO₃", "is_an_ordered_model_of_an_alloy": false, "strains_along_the_cell_vectors_in_the_plane_percent": [-0.54, -0.54], "principal_strains_in_the_plane_percent": [-0.54, -0.54], "strain_along_the_growth_percent": 0.44, "mean_bonds_A": {"Ta–O": 1.987}, "mean_B_O_B_angles_degrees": {"in the plane": 159.7, "across the plane": 163.9}, "electronic_permittivity_r2scan": 5.94, "share_of_exact_exchange": 0.168, "orbitals_of_the_edges_r2scan": {"valence": {"O 2p": 0.431, "Ag 4d": 0.563}, "conduction": {"Ta 5d": 1.0}}, "gap_eV": {"r²SCAN": 2.304, "HSE06": 3.408, "dielectric-dependent hybrid": 3.41, "that hybrid with spin–orbit coupling": 3.285}, "structure_before_relaxing_A": {"symbols": ["O", "O", "O", "O", "O", "O", "O", "O", "O", "O", "O", "O", "Ta", "Ta", "Ta", "Ta", "Ag", "Ag", "Ag", "Ag"], "cell": [[5.524, 0.0, 0.0], [0.0, 5.524, 0.0], [0.0, 0.0, 7.879565]], "positions": [[1.2429, 1.5191, -0.197003], [4.0049, 1.2429, 0.197003], [1.5191, 4.2811, -0.197003], [4.2811, 4.0049, 0.197003], [0.276181, 0.0, 1.969891], [2.485819, 2.762, 1.969891], [1.5191, 1.2429, 4.136785], [4.2811, 1.5191, 3.74278], [1.2429, 4.0049, 4.136785], [4.0049, 4.2811, 3.74278], [-0.276181, 0.0, 5.909673], [3.038181, 2.762, 5.909673], [0.0, 0.0, 0.0], [2.762, 2.762, 0.0], [0.0, 0.0, 3.939782], [2.762, 2.762, 3.939782], [2.762, 0.0, 1.969891], [0.0, 2.762, 1.969891], [2.762, 0.0, 5.909673], [0.0, 2.762, 5.909673]]}, "structure_after_relaxing_A": {"symbols": ["O", "O", "O", "O", "O", "O", "O", "O", "O", "O", "O", "O", "Ta", "Ta", "Ta", "Ta", "Ag", "Ag", "Ag", "Ag"], "cell": [[5.524, 0.0, 0.0], [0.0, 5.524, 0.0], [0.0, 0.136939, 7.888269]], "positions": [[1.178247, 1.719462, 7.688302], [3.940247, 1.179477, 0.199967], [1.583753, 4.481462, 7.688302], [4.345753, 3.941477, 0.199967], [0.27963, 0.034235, 1.972067], [2.48237, 2.796235, 1.972067], [1.583753, 1.247947, 4.144102], [4.345753, 1.650993, 3.744168], [1.178247, 4.009947, 4.144102], [3.940247, 4.412993, 3.744168], [5.24437, 0.102704, 5.916202], [3.04163, 2.864704, 5.916202], [0.0, 0.0, 0.0], [2.762, 2.762, 0.0], [0.0, 0.06847, 3.944135], [2.762, 2.83047, 3.944135], [2.748372, 0.034235, 1.972067], [0.013628, 2.796235, 1.972067], [2.775628, 0.102704, 5.916202], [-0.013628, 2.864704, 5.916202]]}}, {"material": "PbTiO₃", "is_an_ordered_model_of_an_alloy": false, "strains_along_the_cell_vectors_in_the_plane_percent": [-0.72, -0.72], "principal_strains_in_the_plane_percent": [-0.72, -0.72], "strain_along_the_growth_percent": 0.75, "mean_bonds_A": {"Ti–O": 1.966}, "mean_B_O_B_angles_degrees": {"in the plane": 171.3, "across the plane": 179.8}, "electronic_permittivity_r2scan": 7.59, "share_of_exact_exchange": 0.132, "orbitals_of_the_edges_r2scan": {"valence": {"O 2p": 0.729, "Pb 6s": 0.269}, "conduction": {"Ti 3d": 0.999}}, "gap_eV": {"r²SCAN": 1.809, "HSE06": 2.621, "dielectric-dependent hybrid": 2.442, "that hybrid with spin–orbit coupling": 2.41}, "structure_before_relaxing_A": {"symbols": ["O", "O", "O", "O", "O", "O", "O", "O", "O", "O", "O", "O", "Ti", "Ti", "Ti", "Ti", "Pb", "Pb", "Pb", "Pb"], "cell": [[5.524, 0.0, 0.0], [0.0, 5.524, 0.0], [0.0, 0.0, 7.903139]], "positions": [[1.2429, 1.5191, -0.197571], [4.0049, 1.2429, 0.197571], [1.5191, 4.2811, -0.197571], [4.2811, 4.0049, 0.197571], [0.276211, 0.0, 1.975785], [2.485789, 2.762, 1.975785], [1.5191, 1.2429, 4.14914], [4.2811, 1.5191, 3.753999], [1.2429, 4.0049, 4.14914], [4.0049, 4.2811, 3.753999], [-0.276211, 0.0, 5.927354], [3.038211, 2.762, 5.927354], [0.0, 0.0, 0.0], [2.762, 2.762, 0.0], [0.0, 0.0, 3.951569], [2.762, 2.762, 3.951569], [2.762, 0.0, 1.975785], [0.0, 2.762, 1.975785], [2.762, 0.0, 5.927354], [0.0, 2.762, 5.927354]]}, "structure_after_relaxing_A": {"symbols": ["O", "O", "O", "O", "O", "O", "O", "O", "O", "O", "O", "O", "Ti", "Ti", "Ti", "Ti", "Pb", "Pb", "Pb", "Pb"], "cell": [[5.524, 0.0, 0.0], [0.0, 5.524, 0.0], [0.0, -0.000672, 7.927784]], "positions": [[1.275947, 1.485381, 7.925175], [4.037947, 1.275946, 0.002609], [1.486053, 4.247381, 7.925175], [4.248053, 4.037946, 0.002609], [0.004009, -0.000168, 1.981946], [2.757991, 2.761832, 1.981946], [1.486053, 1.27561, 3.966501], [4.248053, 1.485717, 3.961283], [1.275947, 4.03761, 3.966501], [4.037947, 4.247717, 3.961283], [5.519991, -0.000504, 5.945838], [2.766009, 2.761496, 5.945838], [-0.0, -0.0, -0.0], [2.762, 2.762, -0.0], [0.0, -0.000336, 3.963892], [2.762, 2.761664, 3.963892], [2.761705, -0.000168, 1.981946], [0.000295, 2.761832, 1.981946], [2.762295, -0.000504, 5.945838], [-0.000295, 2.761496, 5.945838]]}}], "superlattice": {"thicknesses_A": {"AgTaO₃": 21.7, "PbTiO₃": 25.8}, "atoms_held": [1, 3, 6, 8, 11, 14, 17, 20, 23, 26, 29, 31, 34, 36, 39, 42, 45, 48, 51, 53, 56, 59, 63, 66, 70, 73, 76, 79, 82, 85, 89, 92, 95, 98, 102, 105, 108, 111, 115, 118], "structure_before_relaxing_A": {"symbols": ["O", "O", "O", "O", "O", "O", "O", "O", "O", "O", "O", "O", "O", "O", "O", "O", "O", "O", "O", "O", "O", "O", "O", "O", "O", "O", "O", "O", "O", "O", "O", "O", "O", "Ta", "Ta", "Ta", "Ta", "Ta", "Ta", "Ta", "Ta", "Ta", "Ta", "Ta", "Ag", "Ag", "Ag", "Ag", "Ag", "Ag", "Ag", "Ag", "Ag", "Ag", "Ag", "O", "O", "O", "O", "O", "O", "O", "O", "O", "O", "O", "O", "O", "O", "O", "O", "O", "O", "O", "O", "O", "O", "O", "O", "O", "O", "O", "O", "O", "O", "O", "O", "O", "O", "O", "O", "O", "O", "O", "Ti", "Ti", "Ti", "Ti", "Ti", "Ti", "Ti", "Ti", "Ti", "Ti", "Ti", "Ti", "Ti", "Pb", "Pb", "Pb", "Pb", "Pb", "Pb", "Pb", "Pb", "Pb", "Pb", "Pb", "Pb", "Pb"], "cell": [[5.524, 0.0, 0.0], [0.0, 5.524, 0.0], [0.0, 0.374398, 47.458038]], "positions": [[1.178247, 1.956921, 47.258071], [1.178247, 1.719462, 7.688302], [1.178247, 1.856401, 15.576571], [3.940247, 1.316416, 8.088236], [3.940247, 1.453355, 15.976505], [1.583753, 4.718921, 47.258071], [1.583753, 4.481462, 7.688302], [1.583753, 4.618401, 15.576571], [4.345753, 4.078416, 8.088236], [4.345753, 4.215355, 15.976505], [0.27963, 0.034235, 1.972067], [0.27963, 0.171174, 9.860336], [0.27963, 0.308113, 17.748605], [2.48237, 2.796235, 1.972067], [2.48237, 2.933174, 9.860336], [2.48237, 3.070113, 17.748605], [1.583753, 1.247947, 4.144102], [1.583753, 1.384886, 12.032371], [1.583753, 1.521825, 19.92064], [4.345753, 1.650993, 3.744168], [4.345753, 1.787932, 11.632437], [4.345753, 1.924871, 19.520706], [1.178247, 4.009947, 4.144102], [1.178247, 4.146886, 12.032371], [1.178247, 4.283825, 19.92064], [3.940247, 4.412993, 3.744168], [3.940247, 4.549932, 11.632437], [3.940247, 4.686871, 19.520706], [5.24437, 0.102704, 5.916202], [5.24437, 0.239643, 13.804471], [3.04163, 2.864704, 5.916202], [3.04163, 3.001643, 13.804471], [3.04163, 3.138582, 21.69274], [0.0, -0.0, -0.0], [0.0, 0.136939, 7.888269], [0.0, 0.273878, 15.776538], [2.762, 2.898939, 7.888269], [2.762, 3.035878, 15.776538], [0.0, 0.06847, 3.944135], [0.0, 0.205409, 11.832404], [0.0, 0.342348, 19.720673], [2.762, 2.83047, 3.944135], [2.762, 2.967409, 11.832404], [2.762, 3.104348, 19.720673], [2.748372, 0.034235, 1.972067], [2.748372, 0.171174, 9.860336], [2.748372, 0.308113, 17.748605], [0.013628, 2.796235, 1.972067], [0.013628, 2.933174, 9.860336], [0.013628, 3.070113, 17.748605], [2.775628, 0.102704, 5.916202], [2.775628, 0.239643, 13.804471], [5.510372, 2.864704, 5.916202], [5.510372, 3.001643, 13.804471], [5.510372, 3.138582, 21.69274], [1.275947, 1.862467, 23.672077], [1.275947, 1.861795, 31.599861], [1.275947, 1.861123, 39.527645], [4.037947, 1.65236, 23.677295], [4.037947, 1.651688, 31.605079], [4.037947, 1.651016, 39.532863], [4.037947, 1.275946, 0.002609], [1.486053, 4.624467, 23.672077], [1.486053, 4.623795, 31.599861], [1.486053, 4.623123, 39.527645], [4.248053, 4.41436, 23.677295], [4.248053, 4.413688, 31.605079], [4.248053, 4.413016, 39.532863], [4.248053, 4.037946, 0.002609], [0.004009, 0.376246, 25.656632], [0.004009, 0.375574, 33.584416], [0.004009, 0.374902, 41.5122], [2.757991, 3.138246, 25.656632], [2.757991, 3.137574, 33.584416], [2.757991, 3.136902, 41.5122], [1.486053, 1.652024, 27.641187], [1.486053, 1.651352, 35.568971], [1.486053, 1.65068, 43.496755], [4.248053, 1.862131, 27.635969], [4.248053, 1.861459, 35.563753], [4.248053, 1.860787, 43.491537], [1.275947, 4.414024, 27.641187], [1.275947, 4.413352, 35.568971], [1.275947, 4.41268, 43.496755], [4.037947, 4.624131, 27.635969], [4.037947, 4.623459, 35.563753], [4.037947, 4.622787, 43.491537], [5.519991, 0.376582, 21.69274], [5.519991, 0.37591, 29.620524], [5.519991, 0.375238, 37.548308], [5.519991, 0.374566, 45.476092], [2.766009, 3.13791, 29.620524], [2.766009, 3.137238, 37.548308], [2.766009, 3.136566, 45.476092], [0.0, 0.376414, 23.674686], [0.0, 0.375742, 31.60247], [0.0, 0.37507, 39.530254], [2.762, 3.138414, 23.674686], [2.762, 3.137742, 31.60247], [2.762, 3.13707, 39.530254], [2.762, 2.762, 0.0], [0.0, 0.376078, 27.638578], [0.0, 0.375406, 35.566362], [0.0, 0.374734, 43.494146], [2.762, 3.138078, 27.638578], [2.762, 3.137406, 35.566362], [2.762, 3.136734, 43.494146], [2.761705, 0.376246, 25.656632], [2.761705, 0.375574, 33.584416], [2.761705, 0.374902, 41.5122], [0.000295, 3.138246, 25.656632], [0.000295, 3.137574, 33.584416], [0.000295, 3.136902, 41.5122], [2.762295, 0.376582, 21.69274], [2.762295, 0.37591, 29.620524], [2.762295, 0.375238, 37.548308], [2.762295, 0.374566, 45.476092], [5.523705, 3.13791, 29.620524], [5.523705, 3.137238, 37.548308], [5.523705, 3.136566, 45.476092]]}, "structure_after_relaxing_A": {"symbols": ["O", "O", "O", "O", "O", "O", "O", "O", "O", "O", "O", "O", "O", "O", "O", "O", "O", "O", "O", "O", "O", "O", "O", "O", "O", "O", "O", "O", "O", "O", "O", "O", "O", "Ta", "Ta", "Ta", "Ta", "Ta", "Ta", "Ta", "Ta", "Ta", "Ta", "Ta", "Ag", "Ag", "Ag", "Ag", "Ag", "Ag", "Ag", "Ag", "Ag", "Ag", "Ag", "O", "O", "O", "O", "O", "O", "O", "O", "O", "O", "O", "O", "O", "O", "O", "O", "O", "O", "O", "O", "O", "O", "O", "O", "O", "O", "O", "O", "O", "O", "O", "O", "O", "O", "O", "O", "O", "O", "O", "Ti", "Ti", "Ti", "Ti", "Ti", "Ti", "Ti", "Ti", "Ti", "Ti", "Ti", "Ti", "Ti", "Pb", "Pb", "Pb", "Pb", "Pb", "Pb", "Pb", "Pb", "Pb", "Pb", "Pb", "Pb", "Pb"], "cell": [[5.524, 0.0, 0.0], [0.0, 5.524, 0.0], [0.0, 0.374398, 47.458038]], "positions": [[1.50662, 1.700568, 47.29875], [1.178247, 1.719462, 7.688302], [1.168215, 1.868354, 15.602757], [3.940247, 1.316416, 8.088236], [3.927436, 1.44583, 15.975903], [1.283923, 4.449737, 47.295774], [1.583753, 4.481462, 7.688302], [1.589386, 4.62866, 15.565825], [4.345753, 4.078416, 8.088236], [4.359461, 4.203828, 15.950003], [0.258495, 0.016454, 1.999533], [0.27963, 0.171174, 9.860336], [0.237743, 0.274245, 17.741781], [2.517632, 2.756404, 1.979061], [2.48237, 2.933174, 9.860336], [2.508197, 3.136092, 17.740459], [1.593572, 1.23815, 4.145967], [1.583753, 1.384886, 12.032371], [1.59765, 1.518023, 19.807708], [4.363832, 1.662033, 3.756949], [4.345753, 1.787932, 11.632437], [4.349545, 1.940824, 19.549088], [1.16778, 3.998356, 4.132722], [1.178247, 4.146886, 12.032371], [1.158384, 4.273492, 19.933703], [3.929059, 4.429781, 3.747125], [3.940247, 4.549932, 11.632437], [3.897642, 4.743252, 19.614408], [5.235012, 0.093028, 5.925459], [5.24437, 0.239643, 13.804471], [3.039913, 2.862241, 5.918204], [3.04163, 3.001643, 13.804471], [2.931716, 3.087783, 21.682623], [-0.006608, -0.034822, 0.074023], [0.0, 0.136939, 7.888269], [0.011514, 0.268829, 15.769991], [2.762, 2.898939, 7.888269], [2.776263, 3.034103, 15.776686], [0.014467, 0.098972, 3.980317], [0.0, 0.205409, 11.832404], [0.041813, 0.3179, 19.721712], [2.77416, 2.864647, 3.933476], [2.762, 2.967409, 11.832404], [2.793512, 3.091784, 19.715511], [2.775522, 0.078989, 1.922329], [2.748372, 0.171174, 9.860336], [2.753983, 0.304781, 17.734487], [0.002501, 2.826388, 1.917384], [0.013628, 2.933174, 9.860336], [0.020971, 3.062907, 17.755462], [2.769917, 0.10903, 5.918723], [2.775628, 0.239643, 13.804471], [5.510027, 2.86737, 5.9157], [5.510372, 3.001643, 13.804471], [5.57034, 3.089366, 21.856378], [1.343877, 1.741761, 23.656576], [1.275947, 1.861795, 31.599861], [1.304729, 1.879436, 39.499631], [4.071272, 1.710977, 23.778312], [4.037947, 1.651688, 31.605079], [4.103782, 1.75345, 39.551534], [4.297126, 1.600137, 0.097426], [1.318919, 4.484884, 23.59944], [1.486053, 4.623795, 31.599861], [1.473875, 4.650558, 39.500809], [4.060858, 4.544657, 23.730162], [4.248053, 4.413688, 31.605079], [4.206295, 4.511543, 39.541632], [3.983921, 4.341196, 0.109045], [-0.035205, 0.343966, 25.658763], [0.004009, 0.375574, 33.584416], [0.074007, 0.458192, 41.511083], [2.643316, 3.157987, 25.662336], [2.757991, 3.137574, 33.584416], [2.719501, 3.231899, 41.503122], [1.323529, 1.762564, 27.652741], [1.486053, 1.651352, 35.568971], [1.380252, 1.814382, 43.547372], [4.089803, 1.741598, 27.616299], [4.248053, 1.861459, 35.563753], [4.188997, 1.84487, 43.427662], [1.305306, 4.477724, 27.67503], [1.275947, 4.413352, 35.568971], [1.397091, 4.588594, 43.544825], [4.067516, 4.544453, 27.639154], [4.037947, 4.623459, 35.563753], [4.125288, 4.601737, 43.431734], [5.355064, 0.441246, 21.685026], [5.453695, 0.389023, 29.625543], [5.519991, 0.375238, 37.548308], [5.400548, 0.464682, 45.485992], [2.716308, 3.124312, 29.624686], [2.766009, 3.137238, 37.548308], [2.906664, 3.228594, 45.462074], [0.111446, 0.361316, 23.683124], [0.0, 0.375742, 31.60247], [-0.00445, 0.299276, 39.514257], [2.878042, 3.114615, 23.683788], [2.762, 3.137742, 31.60247], [2.742806, 3.059696, 39.539919], [2.73506, 2.699715, 0.091138], [0.114572, 0.362837, 27.645072], [0.0, 0.375406, 35.566362], [-0.017291, 0.283419, 43.464923], [2.867295, 3.130927, 27.643115], [2.762, 3.137406, 35.566362], [2.754593, 3.036162, 43.52758], [2.976334, 0.355463, 25.683392], [2.761705, 0.375574, 33.584416], [2.722238, 0.180387, 41.50281], [0.206304, 3.122237, 25.641933], [0.000295, 3.137574, 33.584416], [-0.034759, 2.953244, 41.499411], [2.863261, 0.330548, 21.883409], [2.903163, 0.370588, 29.630667], [2.762295, 0.375238, 37.548308], [2.745104, 0.190768, 45.446815], [5.662258, 3.119946, 29.621848], [5.523705, 3.137238, 37.548308], [5.47539, 2.990337, 45.43888]]}}, "run_times": ["r²SCAN relaxation of a strained layer in the DFT code, 4 runs (20 atoms): 31 to 89 s each on 16 vCPUs (AMD EPYC, Intel Xeon).", "r²SCAN bands and permittivity of a strained layer in the DFT code, 2 runs (20 atoms): 121 to 157 s each on 16 vCPUs (Intel Xeon).", "r²SCAN, HSE06, dielectric-dependent hybrid and spin–orbit levels of a strained layer in the DFT code, 2 runs (20 atoms): 78 to 142 s each on 16 vCPUs (AMD EPYC).", "r²SCAN relaxation of the superlattice (120 atoms): 456 s on 16 vCPUs (Intel Xeon)."]}